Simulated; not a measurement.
{"formula": "IrSb2", "space_group": "P2_1/c", "property": "point defect", "of": {"defect": "O on Sb's site", "site": ["Sb", "4e", 0.1555, 0.6372, 0.3225]}, "method": {"name": "HSE06 supercell at one k-point, with the atoms held where r²SCAN left them after a search in PBEsol, and corrected for its size", "program": "VASP 6.6.1, with our DFT code for the band gap and the permittivities, our DFT code for the step to the valence-band top, and pydefect 0.10.1 for the correction", "known_error": "Twenty donors' levels were 0.13 eV from measured ones on average, but the eight deeper than 0.1 eV were 0.3 off and the worst 1.2. Any check of this hybrid's levels against measurement, here or in the notes, used r²SCAN's step from the supercell's highest filled level to the valence-band top. None was repeated with the hybrid's own step, which is used here. That step is calculated in our DFT code, and is taken to be the same in VASP."}, "notes": ["Charges from +1 to −1 were calculated, in a supercell of 48 atoms whose images lie 9.8 Å apart. There, at one mean-value k-point, away from Γ, VASP relaxed twelve defect structures with PBEsol, and then, with r²SCAN, the best at each charge that the defect held. A relaxation stops, often at its first step in the second functional, once it is predicted to gain under 4 meV more in the first or 8 meV in the second, and that gain is counted. One that runs out of steps may have up to 50 meV left. The size correction (after Kumagai and Oba) uses a static permittivity of 29 to 31 by axis. Of two sites it is on the one that is lowest at a charge of +1, by 0.41 eV in PBEsol. Its other charges were started only there, and on another site its levels may differ.", "Only the nearest neighbours are listed, so longer bonds may be left out."], "caution": "The crystal's structure or ground state is in some doubt; see the notes after the results.", "structure": {"cell": {"a": 6.647, "b": 6.594, "c": 6.746, "beta": 114.76}, "sites": [["Ir", "4e", 0.2287, 0.0007, 0.21], ["Sb", "4e", 0.1555, 0.6372, 0.3225], ["Sb", "4e", 0.3505, 0.1338, 0.6223]], "relaxed_in": "r²SCAN", "starting_structure": "a calculated one from the Materials Project"}, "values": {"host_band_gap_eV": 0.76, "stable_charges": [1, -1], "transition_levels": [{"charges": "+1/-1", "above_valence_band_eV": 0.16, "below_conduction_band_eV": 0.6}]}, "ground_state": {"method": "r²SCAN", "program": "our DFT code", "energy_above_hull_meV_per_atom": 0, "magnetic_order": "none"}, "notes_on_the_results": {"notes": ["VASP then ran HSE06 on three of the defect's structures and on the perfect cell, with the atoms held. Those are the states that were stable in r²SCAN or might become so, and the hybrid hasn't tested any other charge. The valence-band top is the perfect cell's highest level, moved by HSE06's own step from its k-point to the true top, and the gap of 0.8 eV is HSE06's by our DFT code. These values leave out spin–orbit coupling, which widens the ground state's gap by 0.04 eV. The step from the perfect cell's highest filled level to the valence-band top is 0.16 eV, by two HSE06 runs in our DFT code on r²SCAN's structures: the perfect supercell at its one k-point, and the crystal's own cell on a k-mesh. Having only one k-point shifts that level, usually downwards through the exact exchange, and counting the step from it cancels that error.", "As the Fermi level rises through the gap, the defect's charge goes from +1 to −1. (+1/−1) lies 0.16 eV above the valence-band top and 0.60 eV below the conduction-band bottom. It takes more than one electron at once (negative U), and there the charge 0 lies 0.15 eV higher by a hydrogen-like estimate.", "Counting from the valence-band top, the study from r²SCAN's energies, in the same gap, has (+1/−1) at 0.30 eV.", "At a charge of +1, it has 2 Ir at 2.12 Å and 1 Sb at 2.80 Å, where Sb had 3 Ir at 2.62 Å and 1 Sb at 2.86 Å (of which 1 Ir is now 3.24 Å away), and lies 0.5 Å off the site. At a charge of −1, it has 1 Sb at 2.04 Å and 1 Ir at 2.28 Å, where Sb had 3 Ir at 2.62 Å and 1 Sb at 2.86 Å (of which 2 Ir are now 3.32 to 3.37 Å away), and lies 0.7 Å off the site.", "The remaining notes are on the crystal's structure and ground state.", "An estimate puts this formula's other structure higher. It rests on a stored DFT result in ABINIT's r²SCAN, shifted by a fit to the scale of our DFT code's r²SCAN. Only the shift depends on a structure that a learned potential relaxed.", "Without spin–orbit coupling, a narrow gap in r²SCAN of a compound of Sb, Te, Hg or Tl can be too wide as well as too narrow."]}, "run_times": {"this_property": ["Our DFT code, r²SCAN single point (12 atoms, 32 k-points): 9 s on 4 vCPUs (AMD EPYC).", "Our DFT code, HSE06 single point with band energies (12 atoms, 64 k-points, bands at 8 k-points): 5.0 min on 16 vCPUs (AMD EPYC).", "Our DFT code, r²SCAN single point with band energies (12 atoms, 72 k-points, bands at 4 k-points): 14 s on 4 vCPUs (AMD EPYC).", "Our DFT code, r²SCAN DFPT Γ-point phonons, permittivity and Born charges with their ground state (12 atoms, 96 k-points, 288-point k-mesh for the density and further k-points of its own for the field's response): 4.4 min on 16 vCPUs (AMD EPYC).", "pydefect, finite-size charge corrections, 13 runs: 2 to 3 s each on 4 vCPUs, summing to 31 s.", "Our DFT code, HSE06 single point of the perfect supercell for the step to the valence-band top (48 atoms, 1 k-point): 34 s on 16 vCPUs (Intel Xeon).", "Our DFT code, HSE06 single point with band edges for the step to the valence-band top (12 atoms, 64 k-points): 44 s on 16 vCPUs (Intel Xeon).", "Its runs, timed or not, include those on the perfect crystal, and the semilocal search for the defect's structures."]}}